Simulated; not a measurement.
{"material": "Si₀.₇₅Ge₀.₂₅/Si₀.₄₃₇₅Ge₀.₅₆₂₅ on Si₀.₂₅Ge₀.₇₅(110)", "family": "junctions of silicon, germanium and tin", "design": {"substrate": "Si0.25Ge0.75", "face": "110", "first": "Si0.75Ge0.25", "second": "Si0.4375Ge0.5625"}, "junction": "Si₀.₇₅Ge₀.₂₅/Si₀.₄₃₇₅Ge₀.₅₆₂₅ on Si₀.₂₅Ge₀.₇₅(110)", "substrate": "Si0.25Ge0.75", "face": "110", "method": "VASP. Each layer is strained to the substrate's lattice and relaxed in r²SCAN+rVV10. Its band edges are HSE06's, plus the shift that spin–orbit coupling gives the valence edge in r²SCAN. A superlattice of the two, relaxed in r²SCAN, lines them up. An alloy's conduction edge is the centre of its lowest unfolded valley. Its valence edge comes from the centre of its cell's three top levels, split again by the standard three-band formula, with its parents' calculated splitting under this strain and the cell's own strength of spin–orbit coupling.", "check_against_measurements": {"summary": "Against 19 measured junctions on (001), the barrier for holes missed by 0.10 eV on average, which passed narrowly. Most were measured by only one laboratory each, 17 have pure silicon as one side, and only three differ in tin, by up to 10%. The four barriers for electrons all join silicon to alloys with at most 35% germanium, so those in germanium-rich or tin alloys are unchecked, as are junctions of germanium with its tin alloys, the (110) face and the gaps.", "properties": {"barrier for holes": {"bar": "met", "least_change_taken_as_resolved": "0.2 eV"}, "barrier for electrons": {"bar": "missed, with only four measured junctions against the six needed, though those were 0.05 eV off on average", "least_change_taken_as_resolved": "0.2 eV"}}}, "limits": "The atoms are at rest and the interfaces abrupt. Each layer is taken as coherent and uniform, whether or not it could be grown so. This method's gaps are mostly too small, by up to about 0.3 eV in cubic III–V compounds, 0.5 in cubic II–VI ones and 0.9 in ZnO, so it can close a narrow gap that is really open. Against the centre of the top levels in cells of 256 atoms, in r²SCAN without spin–orbit coupling, an alloy's valence edge was mostly within 0.04 eV, but up to 0.12 too low in alloys of very unlike anions, whose highest, partly localised level lay up to 0.18 above it. The small cell also mixes the valleys, so the conduction edge can lie 0.3 eV above the cell's lowest level, and is then uncertain by about 0.1.", "definition": "A barrier is the step in energy that a carrier meets in passing from the first layer into the second, as the mean of the superlattice's two interfaces. For electrons it is the second layer's conduction edge less the first's, and for holes the first layer's valence edge less the second's.", "barriers_eV": {"HSE06": {"electrons": 0.209, "holes": -0.136}, "HSE06 with spin–orbit coupling": {"electrons": 0.209, "holes": -0.168}}, "alignment_as_calculated": "of type II, with electrons in the first layer and holes in the second, whose edges lie 0.75 eV apart, though its smaller barrier is near enough to zero for the method's error to change the type", "first_layer": {"material": "Si0.75Ge0.25", "cell": "one special quasirandom structure of 32 atoms", "unstrained_a_by_Vegards_law_A": 5.486, "mean_strain_in_plane_percent": 2.01, "strain_along_growth_axis_percent": -1.01, "mean_tensile_stress_in_plane_GPa": 4.3, "mean_bond_lengths_A": {"Ge–Ge": 2.462, "Si–Ge": 2.414, "Si–Si": 2.383}, "band_gap_eV": {"HSE06": 0.927, "HSE06 with spin–orbit coupling": 0.917}, "HSE06_valleys_above_conduction_edge_eV": {"Δ": [0.0, 0.0, 0.04], "X": [0.11, 0.13, 0.04], "L": [0.44, 0.47, 0.76, 0.77], "Γ": [1.68]}, "splitting_of_top_two_valence_bands_from_its_parents_under_this_strain_eV": 0.22, "small_cells_own_highest_level_above_the_valence_edge_eV": 0.005, "structure_before_relaxing": {"cell_A": [[7.914, 0.0, 0.0], [0.0, 11.192, 0.0], [0.0, 0.0, 7.667]], "symbols": ["Si", "Si", "Si", "Ge", "Si", "Si", "Si", "Si", "Ge", "Si", "Si", "Si", "Ge", "Si", "Si", "Si", "Si", "Si", "Si", "Si", "Si", "Ge", "Ge", "Si", "Ge", "Si", "Ge", "Si", "Si", "Ge", "Si", "Si"], "positions_A": [[0.0, 0.0, 0.958], [0.0, 1.399, 2.875], [1.978, 2.798, 2.875], [1.978, 4.197, 0.958], [0.0, 0.0, 4.792], [0.0, 1.399, 6.708], [1.978, 2.798, 6.708], [1.978, 4.197, 4.792], [0.0, 5.596, 0.958], [0.0, 6.995, 2.875], [1.978, 8.394, 2.875], [1.978, 9.793, 0.958], [0.0, 5.596, 4.792], [0.0, 6.995, 6.708], [1.978, 8.394, 6.708], [1.978, 9.793, 4.792], [3.957, 0.0, 0.958], [3.957, 1.399, 2.875], [5.935, 2.798, 2.875], [5.935, 4.197, 0.958], [3.957, 0.0, 4.792], [3.957, 1.399, 6.708], [5.935, 2.798, 6.708], [5.935, 4.197, 4.792], [3.957, 5.596, 0.958], [3.957, 6.995, 2.875], [5.935, 8.394, 2.875], [5.935, 9.793, 0.958], [3.957, 5.596, 4.792], [3.957, 6.995, 6.708], [5.935, 8.394, 6.708], [5.935, 9.793, 4.792]]}, "structure_after_relaxing": {"cell_A": [[7.914, 0.0, 0.0], [0.0, 11.192, 0.0], [0.0, 0.0, 7.68]], "symbols": ["Si", "Si", "Si", "Ge", "Si", "Si", "Si", "Si", "Ge", "Si", "Si", "Si", "Ge", "Si", "Si", "Si", "Si", "Si", "Si", "Si", "Si", "Ge", "Ge", "Si", "Ge", "Si", "Ge", "Si", "Si", "Ge", "Si", "Si"], "positions_A": [[0.008, -0.003, 0.965], [-0.002, 1.399, 2.888], [1.978, 2.745, 2.908], [1.969, 4.16, 0.963], [0.004, -0.009, 4.794], [0.025, 1.382, 6.711], [1.956, 2.771, 6.691], [1.996, 4.179, 4.795], [-0.021, 5.615, 0.964], [0.025, 7.035, 2.885], [1.978, 8.393, 2.884], [1.976, 9.802, 0.971], [0.007, 5.592, 4.796], [-0.003, 7.053, 6.715], [1.957, 8.422, 6.717], [1.972, 9.807, 4.789], [3.951, -0.03, 0.984], [3.96, 1.39, 2.884], [5.936, 2.769, 2.885], [5.943, 4.186, 0.991], [3.954, -0.035, 4.776], [3.93, 1.378, 6.717], [5.959, 2.794, 6.715], [5.918, 4.208, 4.768], [3.976, 5.584, 0.985], [3.931, 7.01, 2.909], [5.936, 8.398, 2.889], [5.939, 9.829, 0.945], [3.95, 5.566, 4.777], [3.961, 7.034, 6.691], [5.958, 8.431, 6.713], [5.942, 9.835, 4.817]]}}, "second_layer": {"material": "Si0.4375Ge0.5625", "cell": "one special quasirandom structure of 32 atoms", "unstrained_a_by_Vegards_law_A": 5.555, "mean_strain_in_plane_percent": 0.74, "strain_along_growth_axis_percent": -0.53, "mean_tensile_stress_in_plane_GPa": 1.7, "mean_bond_lengths_A": {"Ge–Ge": 2.45, "Si–Ge": 2.407, "Si–Si": 2.37}, "band_gap_eV": {"HSE06": 0.999, "HSE06 with spin–orbit coupling": 0.958}, "HSE06_valleys_above_conduction_edge_eV": {"Δ": [0.0, 0.0, 0.02], "X": [0.13, 0.13, 0.1], "L": [0.22, 0.23, 0.37, 0.34], "Γ": [1.11]}, "splitting_of_top_two_valence_bands_from_its_parents_under_this_strain_eV": 0.067, "small_cells_own_highest_level_above_the_valence_edge_eV": 0.02, "structure_before_relaxing": {"cell_A": [[7.914, 0.0, 0.0], [0.0, 11.192, 0.0], [0.0, 0.0, 7.821]], "symbols": ["Si", "Ge", "Ge", "Si", "Ge", "Si", "Ge", "Si", "Si", "Si", "Ge", "Si", "Ge", "Si", "Ge", "Ge", "Ge", "Ge", "Si", "Si", "Ge", "Ge", "Si", "Ge", "Ge", "Ge", "Si", "Ge", "Ge", "Si", "Si", "Ge"], "positions_A": [[0.0, 0.0, 0.978], [0.0, 1.399, 2.933], [1.978, 2.798, 2.933], [1.978, 4.197, 0.978], [0.0, 0.0, 4.888], [0.0, 1.399, 6.844], [1.978, 2.798, 6.844], [1.978, 4.197, 4.888], [0.0, 5.596, 0.978], [0.0, 6.995, 2.933], [1.978, 8.394, 2.933], [1.978, 9.793, 0.978], [0.0, 5.596, 4.888], [0.0, 6.995, 6.844], [1.978, 8.394, 6.844], [1.978, 9.793, 4.888], [3.957, 0.0, 0.978], [3.957, 1.399, 2.933], [5.935, 2.798, 2.933], [5.935, 4.197, 0.978], [3.957, 0.0, 4.888], [3.957, 1.399, 6.844], [5.935, 2.798, 6.844], [5.935, 4.197, 4.888], [3.957, 5.596, 0.978], [3.957, 6.995, 2.933], [5.935, 8.394, 2.933], [5.935, 9.793, 0.978], [3.957, 5.596, 4.888], [3.957, 6.995, 6.844], [5.935, 8.394, 6.844], [5.935, 9.793, 4.888]]}, "structure_after_relaxing": {"cell_A": [[7.914, 0.0, 0.0], [0.0, 11.192, 0.0], [0.0, 0.0, 7.814]], "symbols": ["Si", "Ge", "Ge", "Si", "Ge", "Si", "Ge", "Si", "Si", "Si", "Ge", "Si", "Ge", "Si", "Ge", "Ge", "Ge", "Ge", "Si", "Si", "Ge", "Ge", "Si", "Ge", "Ge", "Ge", "Si", "Ge", "Ge", "Si", "Si", "Ge"], "positions_A": [[0.013, -0.004, 0.947], [-0.023, 1.409, 2.896], [1.969, 2.851, 2.923], [1.947, 4.245, 0.969], [-0.017, 0.023, 4.915], [-0.022, 1.408, 6.871], [1.94, 2.822, 6.846], [1.965, 4.22, 4.892], [-0.013, 5.593, 0.976], [-0.022, 6.983, 2.898], [1.939, 8.393, 2.892], [1.945, 9.819, 0.967], [0.015, 5.62, 4.884], [-0.023, 6.981, 6.869], [1.97, 8.362, 6.876], [1.967, 9.794, 4.892], [3.941, -0.033, 0.976], [3.98, 1.438, 2.916], [5.945, 2.82, 2.894], [5.97, 4.192, 0.97], [3.975, -0.003, 4.884], [3.981, 1.437, 6.851], [5.973, 2.793, 6.876], [5.949, 4.163, 4.891], [3.972, 5.562, 0.946], [3.979, 7.009, 2.917], [5.972, 8.362, 2.92], [5.969, 9.764, 0.968], [3.941, 5.592, 4.914], [3.978, 7.006, 6.851], [5.942, 8.334, 6.846], [5.949, 9.733, 4.891]]}}, "superlattice_before_relaxing": {"cell_A": [[7.914, 0.0, 0.0], [0.0, 11.192, 0.0], [0.0, 0.0, 30.988]], "symbols": ["Si", "Si", "Si", "Ge", "Si", "Si", "Si", "Si", "Ge", "Si", "Si", "Si", "Ge", "Si", "Si", "Si", "Si", "Si", "Si", "Si", "Si", "Ge", "Ge", "Si", "Ge", "Si", "Ge", "Si", "Si", "Ge", "Si", "Si", "Si", "Si", "Si", "Ge", "Si", "Si", "Si", "Si", "Ge", "Si", "Si", "Si", "Ge", "Si", "Si", "Si", "Si", "Si", "Si", "Si", "Si", "Ge", "Ge", "Si", "Ge", "Si", "Ge", "Si", "Si", "Ge", "Si", "Si", "Si", "Ge", "Ge", "Si", "Ge", "Si", "Ge", "Si", "Si", "Si", "Ge", "Si", "Ge", "Si", "Ge", "Ge", "Ge", "Ge", "Si", "Si", "Ge", "Ge", "Si", "Ge", "Ge", "Ge", "Si", "Ge", "Ge", "Si", "Si", "Ge", "Si", "Ge", "Ge", "Si", "Ge", "Si", "Ge", "Si", "Si", "Si", "Ge", "Si", "Ge", "Si", "Ge", "Ge", "Ge", "Ge", "Si", "Si", "Ge", "Ge", "Si", "Ge", "Ge", "Ge", "Si", "Ge", "Ge", "Si", "Si", "Ge"], "positions_A": [[0.008, 11.189, 0.965], [7.912, 1.399, 2.888], [1.978, 2.745, 2.908], [1.969, 4.16, 0.963], [0.004, 11.183, 4.794], [0.025, 1.382, 6.711], [1.956, 2.771, 6.691], [1.996, 4.179, 4.795], [7.893, 5.615, 0.964], [0.025, 7.035, 2.885], [1.978, 8.393, 2.884], [1.976, 9.802, 0.971], [0.007, 5.592, 4.796], [7.91, 7.053, 6.715], [1.957, 8.422, 6.717], [1.972, 9.807, 4.789], [3.951, 11.162, 0.984], [3.96, 1.39, 2.884], [5.936, 2.769, 2.885], [5.943, 4.186, 0.991], [3.954, 11.157, 4.776], [3.93, 1.378, 6.717], [5.959, 2.794, 6.715], [5.918, 4.208, 4.768], [3.976, 5.584, 0.985], [3.931, 7.01, 2.909], [5.936, 8.398, 2.889], [5.939, 9.829, 0.945], [3.95, 5.566, 4.777], [3.961, 7.034, 6.691], [5.958, 8.431, 6.713], [5.942, 9.835, 4.817], [0.008, 11.189, 8.645], [7.912, 1.399, 10.568], [1.978, 2.745, 10.588], [1.969, 4.16, 8.643], [0.004, 11.183, 12.474], [0.025, 1.382, 14.391], [1.956, 2.771, 14.371], [1.996, 4.179, 12.475], [7.893, 5.615, 8.644], [0.025, 7.035, 10.566], [1.978, 8.393, 10.564], [1.976, 9.802, 8.651], [0.007, 5.592, 12.476], [7.91, 7.053, 14.395], [1.957, 8.422, 14.397], [1.972, 9.807, 12.47], [3.951, 11.162, 8.664], [3.96, 1.39, 10.564], [5.936, 2.769, 10.565], [5.943, 4.186, 8.671], [3.954, 11.157, 12.456], [3.93, 1.378, 14.397], [5.959, 2.794, 14.395], [5.918, 4.208, 12.448], [3.976, 5.584, 8.665], [3.931, 7.01, 10.589], [5.936, 8.398, 10.569], [5.939, 9.829, 8.625], [3.95, 5.566, 12.457], [3.961, 7.034, 14.371], [5.958, 8.431, 14.393], [5.942, 9.835, 12.497], [0.013, 11.188, 16.308], [7.891, 1.409, 18.257], [1.969, 2.851, 18.283], [1.947, 4.245, 16.329], [7.897, 0.023, 20.275], [7.892, 1.408, 22.231], [1.94, 2.822, 22.206], [1.965, 4.22, 20.253], [7.901, 5.593, 16.336], [7.892, 6.983, 18.258], [1.939, 8.393, 18.252], [1.945, 9.819, 16.327], [0.015, 5.62, 20.244], [7.891, 6.981, 22.229], [1.97, 8.362, 22.236], [1.967, 9.794, 20.253], [3.941, 11.159, 16.336], [3.98, 1.438, 18.276], [5.945, 2.82, 18.254], [5.97, 4.192, 16.33], [3.975, 11.189, 20.244], [3.981, 1.437, 22.211], [5.973, 2.793, 22.236], [5.949, 4.163, 20.251], [3.972, 5.562, 16.306], [3.979, 7.009, 18.277], [5.972, 8.362, 18.281], [5.969, 9.764, 16.329], [3.941, 5.592, 20.274], [3.978, 7.006, 22.211], [5.942, 8.334, 22.207], [5.949, 9.733, 20.251], [0.013, 11.188, 24.122], [7.891, 1.409, 26.071], [1.969, 2.851, 26.098], [1.947, 4.245, 24.143], [7.897, 0.023, 28.089], [7.892, 1.408, 30.045], [1.94, 2.822, 30.02], [1.965, 4.22, 28.067], [7.901, 5.593, 24.15], [7.892, 6.983, 26.072], [1.939, 8.393, 26.066], [1.945, 9.819, 24.142], [0.015, 5.62, 28.058], [7.891, 6.981, 30.043], [1.97, 8.362, 30.05], [1.967, 9.794, 28.067], [3.941, 11.159, 24.15], [3.98, 1.438, 26.09], [5.945, 2.82, 26.068], [5.97, 4.192, 24.144], [3.975, 11.189, 28.058], [3.981, 1.437, 30.025], [5.973, 2.793, 30.05], [5.949, 4.163, 28.066], [3.972, 5.562, 24.12], [3.979, 7.009, 26.091], [5.972, 8.362, 26.095], [5.969, 9.764, 24.143], [3.941, 5.592, 28.088], [3.978, 7.006, 30.025], [5.942, 8.334, 30.021], [5.949, 9.733, 28.065]]}, "superlattice_after_relaxing": {"cell_A": [[7.914, 0.0, 0.0], [0.0, 11.192, 0.0], [0.0, 0.0, 30.988]], "symbols": ["Si", "Si", "Si", "Ge", "Si", "Si", "Si", "Si", "Ge", "Si", "Si", "Si", "Ge", "Si", "Si", "Si", "Si", "Si", "Si", "Si", "Si", "Ge", "Ge", "Si", "Ge", "Si", "Ge", "Si", "Si", "Ge", "Si", "Si", "Si", "Si", "Si", "Ge", "Si", "Si", "Si", "Si", "Ge", "Si", "Si", "Si", "Ge", "Si", "Si", "Si", "Si", "Si", "Si", "Si", "Si", "Ge", "Ge", "Si", "Ge", "Si", "Ge", "Si", "Si", "Ge", "Si", "Si", "Si", "Ge", "Ge", "Si", "Ge", "Si", "Ge", "Si", "Si", "Si", "Ge", "Si", "Ge", "Si", "Ge", "Ge", "Ge", "Ge", "Si", "Si", "Ge", "Ge", "Si", "Ge", "Ge", "Ge", "Si", "Ge", "Ge", "Si", "Si", "Ge", "Si", "Ge", "Ge", "Si", "Ge", "Si", "Ge", "Si", "Si", "Si", "Ge", "Si", "Ge", "Si", "Ge", "Ge", "Ge", "Ge", "Si", "Si", "Ge", "Ge", "Si", "Ge", "Ge", "Ge", "Si", "Ge", "Ge", "Si", "Si", "Ge"], "positions_A": [[-0.003, 11.183, 0.978], [7.908, 1.399, 2.895], [1.981, 2.742, 2.914], [1.976, 4.182, 0.99], [0.005, 11.183, 4.8], [0.026, 1.383, 6.714], [1.956, 2.772, 6.698], [1.996, 4.177, 4.8], [7.883, 5.597, 0.965], [0.021, 7.036, 2.879], [1.979, 8.394, 2.894], [1.978, 9.825, 1.005], [0.008, 5.593, 4.793], [7.91, 7.051, 6.718], [1.956, 8.42, 6.723], [1.971, 9.803, 4.799], [3.959, 11.166, 0.997], [3.963, 1.388, 2.896], [5.933, 2.765, 2.887], [5.939, 4.162, 0.976], [3.953, 11.154, 4.783], [3.929, 1.378, 6.718], [5.959, 2.795, 6.714], [5.918, 4.21, 4.765], [3.989, 5.591, 0.974], [3.935, 7.011, 2.907], [5.934, 8.399, 2.896], [5.935, 9.817, 0.946], [3.949, 5.565, 4.774], [3.961, 7.033, 6.688], [5.959, 8.43, 6.714], [5.943, 9.837, 4.821], [0.007, 11.188, 8.644], [7.91, 1.395, 10.566], [1.979, 2.736, 10.593], [1.969, 4.159, 8.652], [0.007, 11.186, 12.475], [0.031, 1.397, 14.382], [1.946, 2.813, 14.403], [1.995, 4.176, 12.474], [7.892, 5.617, 8.653], [0.024, 7.042, 10.575], [1.979, 8.397, 10.563], [1.975, 9.802, 8.651], [0.011, 5.584, 12.477], [7.915, 7.016, 14.418], [1.946, 8.406, 14.382], [1.97, 9.806, 12.468], [3.951, 11.159, 8.661], [3.961, 1.382, 10.559], [5.935, 2.764, 10.566], [5.943, 4.184, 8.674], [3.951, 11.163, 12.459], [3.925, 1.42, 14.373], [5.969, 2.804, 14.396], [5.918, 4.209, 12.444], [3.977, 5.585, 8.665], [3.931, 7.014, 10.587], [5.934, 8.406, 10.573], [5.94, 9.828, 8.624], [3.946, 5.562, 12.447], [3.955, 7.026, 14.359], [5.966, 8.386, 14.37], [5.944, 9.837, 12.509], [0.025, 11.195, 16.295], [7.893, 1.409, 18.249], [1.966, 2.855, 18.277], [1.939, 4.223, 16.303], [7.895, 0.024, 20.269], [7.891, 1.407, 22.23], [1.939, 2.821, 22.199], [1.966, 4.222, 20.248], [7.909, 5.611, 16.333], [7.895, 6.98, 18.262], [1.938, 8.39, 18.239], [1.94, 9.796, 16.294], [0.015, 5.619, 20.246], [7.891, 6.983, 22.227], [1.97, 8.365, 22.23], [1.967, 9.796, 20.24], [3.932, 11.153, 16.326], [3.979, 1.441, 18.264], [5.948, 2.825, 18.252], [5.974, 4.215, 16.346], [3.977, 11.191, 20.236], [3.982, 1.436, 22.209], [5.974, 2.792, 22.237], [5.949, 4.161, 20.255], [3.96, 5.555, 16.317], [3.977, 7.008, 18.279], [5.975, 8.361, 18.274], [5.976, 9.774, 16.329], [3.942, 5.593, 20.278], [3.979, 7.008, 22.213], [5.943, 8.336, 22.206], [5.949, 9.73, 20.246], [0.014, 11.19, 24.123], [7.891, 1.413, 26.073], [1.968, 2.861, 26.093], [1.946, 4.246, 24.134], [7.892, 0.021, 28.09], [7.886, 1.394, 30.056], [1.949, 2.779, 29.984], [1.966, 4.224, 28.068], [7.901, 5.592, 24.141], [7.892, 6.976, 26.062], [1.937, 8.389, 26.067], [1.943, 9.818, 24.142], [0.012, 5.629, 28.057], [7.885, 7.02, 30.021], [1.979, 8.378, 30.066], [1.967, 9.795, 28.069], [3.94, 11.162, 24.155], [3.98, 1.446, 26.096], [5.946, 2.826, 26.068], [5.971, 4.192, 24.142], [3.979, 11.182, 28.056], [3.986, 1.394, 30.05], [5.964, 2.782, 30.049], [5.949, 4.162, 28.07], [3.971, 5.562, 24.12], [3.979, 7.006, 26.094], [5.975, 8.354, 26.09], [5.97, 9.763, 24.143], [3.945, 5.597, 28.1], [3.986, 7.016, 30.037], [5.935, 8.381, 30.044], [5.948, 9.728, 28.054]]}, "run_times": ["r²SCAN+rVV10 relaxation of a strained layer in VASP, 2 runs (32 atoms): 881 to 1,373 s each on 16 vCPUs (AMD EPYC, Intel Xeon).", "r²SCAN and HSE06 levels of a strained layer in VASP, 2 runs (32 atoms): 1,124 to 2,281 s each on 16 vCPUs (AMD EPYC).", "r²SCAN levels of a strained layer, without and with spin–orbit coupling, in VASP, 2 runs (32 atoms): 379 to 749 s each on 16 vCPUs (AMD EPYC, Intel Xeon).", "r²SCAN relaxation of the superlattice in VASP (128 atoms): 1,746 s on 60 vCPUs (AMD EPYC)."]}